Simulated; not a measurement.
{"formula": "CoSc2IrO8", "space_group": "Cmmm", "property": "Bader charges", "method": {"name": "r²SCAN+U (U = 2.3 eV on Co), with Bader's analysis of the density", "program": "our DFT code", "known_error": "In our tests on over 100 crystals, our DFT code's and VASP's mean charges of an element differed by 0.01 e in the median, and by about 0.3 e at most, in perchlorates, where our DFT code's match a calculation with all the electrons."}, "notes": ["Sites are numbered by element in the order of the structure's list, and are given only where an element's atoms differ by 0.05 e or more.", "A Bader charge is not an oxidation state: in a salt it's usually smaller, and in an alloy it also counts how the atoms share the space.", "Our own script averages the atoms' charges, and gives any maximum of the density on a bond between two like atoms of a non-metal or metalloid to those atoms.", "Electrons between the atoms, as in an electride, count as an atom's unless the density has a maximum there.", "The values leave out spin–orbit coupling.", "The remaining notes are on the crystal's structure and ground state.", "The magnetic orders were compared without spin–orbit coupling, which is strong on Ir, and can change which is lowest.", "r²SCAN+U can choose the wrong magnetic order, or give one to a crystal that really has none."], "caution": "The crystal's structure or ground state is in some doubt; see the notes after the results.", "structure": {"cell": {"a": 6.407, "b": 6.72, "c": 6.303}, "sites": [["Co", "2a", 0, 0, 0], ["Sc", "4l", 0, 0.5, 0.2433], ["Ir", "2d", 0, 0, 0.5], ["O", "4g", 0.2845, 0, 0], ["O", "4h", 0.2931, 0, 0.5], ["O", "8n", 0, 0.1867, 0.2738]], "relaxed_in": "r²SCAN+U (U = 2.3 eV on Co)", "starting_structure": "a calculated one from the Alexandria database"}, "values": {"mean_charges_e": {"Co": 1.75, "Sc": 2.13, "Ir": 2.46, "O": -1.06}, "charges_of_unlike_sites_e": {"O1": -1.18, "O2": -1.06, "O3": -1.0}, "mean_basin_volumes_Å3": {"Co": 8.3, "Sc": 8.3, "Ir": 10.1, "O": 12.6}}, "ground_state": {"method": "r²SCAN+U", "program": "our DFT code", "energy_above_hull_meV_per_atom": 95, "magnetic_order": "ferrimagnetic"}, "notes_on_the_results": {"notes": ["The remaining notes are on the crystal's structure and ground state.", "The crystal comes out as a metal with its U, which suits insulators: a U favours moments, and an order of charges or orbitals that would open a gap can be missed.", "Spin–orbit coupling takes the ground state's density of states at the Fermi level from 0.26 to 0.32 per eV per atom."]}, "run_times": {"this_property": ["Our DFT code, r²SCAN+U single point with Bader charges (12 atoms, 640 k-points, spin-polarised): 35 s on 16 vCPUs (AMD EPYC)."]}}